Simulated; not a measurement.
{"formula": "Mo2CrRh9", "space_group": "P4/mmm", "property": "electric field gradients and quadrupole couplings", "method": {"name": "r²SCAN", "program": "dft", "known_error": "In our tests on 74 crystals, none a known magnet or with a U, 83 quadrupole couplings lay typically 10% from the measured ones, but small ones can be far off, and in four salts with nearly degenerate d orbitals Fe's Mössbauer splittings were mostly 1.6 to 3 times too large."}, "notes": ["The gradients are for atoms at rest. Vzz is the tensor's principal value of largest size. A coupling is the size of eQVzz/h, for the isotope's tabulated quadrupole moment Q (Stone, IAEA, INDC(NDS)-0833, 2021). A site's number counts its element's sites in the structure's order.", "The gradients are those of the magnetic state, whose order, uneven filling of the orbitals or slight distortion can give a site a gradient or an asymmetry that the structure's symmetry forbids. Where it makes a site's atoms differ, the largest is given. An NQR line leaves out the hyperfine field of that order, which would split it.", "The remaining notes are on the crystal's structure and ground state.", "r²SCAN puts the magnetic metals Cr, Fe and Co too low in energy beside many of their compounds, so one that has been made can seem unstable, most of all where that element is among its competing phases.", "r²SCAN can give a metal moments that are too large, or that the real one lacks, and can choose the wrong order."], "caution": "Some of these results are doubtful; see the notes after them.", "structure": {"cell": {"a": 3.823, "c": 11.44}, "sites": [["Mo", "2g", 0, 0, 0.328], ["Cr", "1a", 0, 0, 0], ["Rh", "1c", 0.5, 0.5, 0], ["Rh", "2e", 0, 0.5, 0.5], ["Rh", "2h", 0.5, 0.5, 0.3344], ["Rh", "4i", 0, 0.5, 0.1692]], "relaxed_in": "r²SCAN", "starting_structure": "a calculated one from the Alexandria database"}, "values": {"sites": {"Mo": {"Vzz_1e21_V_per_m2": 0.56, "asymmetry": 0.0, "isotope": "95Mo", "quadrupole_coupling_size_MHz": 0.297, "highest_NQR_line_MHz": 0.089}, "Cr": {"Vzz_1e21_V_per_m2": 0.43, "asymmetry": 0.0, "Vzz_axis": "along c", "isotope": "53Cr", "quadrupole_coupling_size_MHz": 1.54, "highest_NQR_line_MHz": 0.772}, "Rh1": {"Vzz_1e21_V_per_m2": -1.35, "asymmetry": 0.0}, "Rh2": {"Vzz_1e21_V_per_m2": -2.2, "asymmetry": 0.12}, "Rh3": {"Vzz_1e21_V_per_m2": -2.32, "asymmetry": 0.0}, "Rh4": {"Vzz_1e21_V_per_m2": -1.89, "asymmetry": 0.19}}}, "ground_state": {"method": "r²SCAN", "program": "dft", "energy_above_hull_meV_per_atom": 23, "magnetic_order": "ferromagnetic", "kind_of_order_is_decided_in_this_method": false}, "notes_on_the_results": {"notes": ["By Löwdin's projections, Cr's d orbitals hold 4.89 electrons, and dxy + dx²−y² − (dxz + dyz)/2 − dz² is −0.02, with z along the axis of Vzz. These counts move charge from anions to cations, so they compare only between sites with like neighbours, and to about 0.03 electron. A positive imbalance makes Vzz more positive, but uneven p orbitals, which aren't counted, often outweigh it.", "At Mo, Rh1, Rh2, Rh3 and Rh4, a coarser mesh of k-points may change the gradient by up to a quarter, or by 0.04 × 10²¹ V/m² where it is small.", "The remaining notes are on the crystal's structure and ground state.", "The magnetic order is undecided, since the lowest states are too close to rank with confidence."]}, "run_times": {"this_property": ["r²SCAN single point with electric field gradients, 2 runs (12 atoms, spin-polarised): 31 s (486 k-points) and 64 s (1,152 k-points) on 16 vCPUs (Intel Xeon).", "r²SCAN single point (12 atoms, 648 k-points, spin-polarised): 19 s on 16 vCPUs (AMD EPYC).", "Together these used 30 vCPU-minutes."]}}